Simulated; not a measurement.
{"formula": "Rb2HgCdF6", "space_group": "Fm-3m", "property": "refractive index and optical absorption", "method": {"name": "r²SCAN by independent particles, moved to HSE06's gap, without excitons, local fields, phonons or spin–orbit coupling", "program": "dft", "known_error": "In our tests on 54 crystals with direct gaps over 1.2 eV, it missed the refractive index measured below the gap by 3% on average, while Abbe numbers were about a quarter too high, and absorption near the edge was often only half the measured."}, "notes": ["If p, d or f levels of Hg form a band edge, spin–orbit coupling mixes them, which can brighten a weak or forbidden transition, though not one that parity forbids.", "The onsets share the error of HSE06's gap. In our tests on 31 oxides and halides of Zn, Cd, Ga, In, Ge, Sn or Sb, HSE06's gap was nearly always narrower than the measured one, by 0.55 eV on average.", "The remaining notes are on the crystal's structure and ground state.", "The gap of a halide in r²SCAN is typically 25 to 35% too narrow, by our tests."], "caution": "Some of these results are doubtful; see the notes after them.", "values": {"refractive_index_at_long_wavelengths": 1.55, "electronic_permittivity": 2.4, "refractive_index_at_589_nm": 1.57, "abbe_number": 48, "onset_of_direct_absorption_at_1_per_μm_eV": 5.63, "onset_above_band_gap_eV": 2.03, "onset_of_direct_absorption_at_10_per_μm_eV": 5.95, "direct_absorption_at_589_nm_per_μm": 0, "efficiency_of_an_ideal_solar_cell_0.5_μm_thick_by_direct_absorption_percent": 0.0}, "structure": {"cell": {"a": 8.956}, "sites": [["Rb", "8c", 0.25, 0.25, 0.25], ["Hg", "4a", 0, 0, 0], ["Cd", "4b", 0.5, 0.5, 0.5], ["F", "24e", 0.2543, 0, 0]], "relaxed_in": "r²SCAN", "starting_structure": "a calculated one from the Alexandria database"}, "ground_state": {"method": "r²SCAN", "program": "dft", "energy_above_hull_meV_per_atom": 7, "magnetic_order": "none"}, "notes_on_the_results": {"notes": ["Every transition is moved up by 1.26 eV, which makes the least direct gap 3.60 eV, as in HSE06. That is also its band gap.", "The transition across r²SCAN's least direct gap, at Γ, is forbidden or nearly so: its Kane energy 2|p|²/m is under 0.01 eV. The first transition at that point whose mean Kane energy is 1 eV or more lies 2.17 eV higher.", "Direct absorption that is under 1 per μm, but can still matter in a thick piece, begins at the least direct gap of 3.60 eV.", "Up to 11 eV, the mean ε₂, smoothed by 0.1 eV, has peaks of 1.7 at 6.5 eV, 1.9 at 7.9 eV and 1.1 at 9.9 eV.", "Spin–orbit coupling, which is left out, narrows the least direct gap by 0.08 eV, and may move the onsets by as much."]}, "run_times": {"this_property": ["HSE06 single point (10 atoms, 4×4×4 k-mesh): 9 s on 16 vCPUs (Intel Xeon).", "r²SCAN single point with independent-particle optics (10 atoms, 5×5×5 k-mesh, 87 bands, k·p interpolation between the k-points): 28 s on 4 vCPUs (Intel Xeon).", "r²SCAN single point with independent-particle optics (10 atoms, 5×5×5 k-mesh, 1 k-point for the optics, 16 empty bands): 8 s on 4 vCPUs (Intel Xeon).", "Together these used 4.8 vCPU-minutes."]}}